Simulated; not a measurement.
{"title": "Dissociative adsorption, on bare Co(0001): W(CO)₆ dissociates at its bond to CO", "sort": "dissociative adsorption", "process": "Steps of this sort occur in chemical vapour and atomic layer deposition. These molecules and this surface are one of many combinations that were calculated for comparison, and need not be a working process.", "equation": "W(CO)₆ → W(CO)₅* + CO*", "notation": "A star marks what is bound to the surface. CO is carbonyl.", "surface": "bare Co(0001)", "molecules": ["W(CO)₆, hexacarbonyltungsten"], "series": [{"series": "on several surfaces: W(CO)₆ dissociates at its bond to CO", "what_changes": "the surface", "here": "bare Co(0001)"}, {"series": "on bare Co(0001): M(CO)₆ dissociates at its bond to CO", "what_changes": "the central atom M", "here": "W"}, {"series": "on bare Co(0001): WL₆ dissociates at its bond to L", "what_changes": "the ligand L", "here": "CO"}, {"series": "on bare Co(0001): W(CO)₆ loses one CO after another, the first as it arrives from the gas", "what_changes": "the number of ligands already lost", "here": 0}], "method": {"slab": "The slab was cut from the bulk crystal, with 4 atomic layers. The lowest 2 are held at the bulk's places. The cell has r²SCAN+rVV10's own lattice constants. For this record DFT relaxed all but the 32 held atoms of the slab's 64 (Co₆₄), in a periodic cell of 9.85 by 9.85 Å at 120° (0.84 nm²) that is 27.5 Å high.", "dft": "Plane-wave PAW DFT in our DFT code, with a cutoff of 540 eV (around which the plane waves fade out), a 3×3 mesh of k-points shifted from Γ by 0.5 and 0.5 of a step, Gaussian smearing of 0.2 eV and a dipole correction. Each gas is one molecule in a box, at the same cutoff. Structures were converged on r²SCAN+rVV10's own forces, to 0.03 eV/Å unless a doubt says otherwise, by our optimiser, in which a learned potential only chooses the next point. Each energy is then a single point with a search for lower electronic states, magnetic ones included. That search keeps the metal's magnetic order.", "search": "Paths were searched with the potential PET-MAD (PET-MAD-S 1.6, learned from r²SCAN without spin), with D3(BJ) added. From 6 choices of reacting atoms it relaxed 224 poses with the bonds half made, tried to climb from 32 of them to saddles, and drove the bonds from 20 other starts, and found 9 paths, repeats included. The choices were of these sorts: over one Co atom; with the molecule's W brought to a Co atom bonded to nine Co, and its C to a Co atom bonded to nine Co; with only the ligand brought to a Co atom bonded to nine Co. A second learned potential made 176 further searches for saddles and relaxed 200 poses of the adsorbed gas. 4 of the lowest paths were then tried in DFT. The record gives one that runs downhill from the gas if there is one, and otherwise the lowest, preferring those without side reactions. Each saddle has a negative curvature in DFT, and was followed down on both sides. A lower path, or another reaction altogether, may exist. Any barrier between the gas and the path's start wasn't searched for in DFT.", "zero_point_terms": "They are harmonic, from the vibrations of 15 atoms at and around the reacting bonds, with all the others held. Each is for r²SCAN+rVV10's own states, and needn't suit a method whose value is between others.", "warnings": "The optimiser's points go through the program's interface for dynamics, which can warn of a trajectory's energy whenever the search jumps to an unrelated structure. A real change of electronic state at a given structure shows against its single point, and is then listed as a doubt."}, "known_errors": ["This sort of step missed our check against measurements. Against 10 barriers from the gas to the dissociation of H₂, CH₄ and NH₃ on elemental metals, derived from experiments, r²SCAN+rVV10 was off by 0.34 eV on average (55% of their mean size), and too low in 9. Of 24 differences over 0.3 eV between those cases, r²SCAN+rVV10 had the right sign in 24, and was off by 0.26 eV (35%) on average. Most of the references are for a rigid face, where ours relaxes. That of H₂ on Ru is on the way in from the gas, where ours is a later saddle. No precursor was checked.", "In 97 random steps of this kind, searched with one potential, a second search with twice the tries found a path more than 0.1 eV lower, or one with no barrier, in 16, where barriers averaged 0.9 eV. Three slower ones hadn't ended, and neither search can find a mechanism that wasn't among its routes.", "On our structures, mostly of non-metals, VASP's single points repeated 133 of r²SCAN+rVV10's barriers to 0.008 eV on average (1% of their mean size), and 159 reaction energies to 0.012 eV (1%). A finer k-mesh moved such values by under 0.01 eV on average (under 1%), and by 0.17 eV at most.", "Energies are electronic ones, extrapolated to no smearing, with no zero-point, thermal or entropy terms and no spin–orbit coupling. They hold for this slab and coverage, and the slab's size wasn't varied for this case."], "doubts": ["Some of these results are doubtful; see the notes after them."], "reacting_bonds": {"site_and_mechanism": "with the molecule's W brought to a Co atom bonded to nine Co, and its C to a Co atom bonded to nine Co", "bonds_to_break": ["W65–C66"], "pairs_that_the_search_drew_together": ["W65–Co52", "C66–Co64"]}, "outcome": "One saddle was found on the path.", "values": [{"quantity": "barrier", "definition": "The energy of the saddle less that of the adsorbed complex. The path itself starts 0.23 eV above the latter, and no barrier between those two was calculated.", "eV": null}, {"quantity": "saddle's energy from the gas", "definition": "The energy of the saddle less that of the reactants apart. It's negative where the saddle lies below the gas's level.", "eV": null}, {"quantity": "reverse barrier", "definition": "The energy of the saddle less that of the path's end.", "eV": null}, {"quantity": "adsorption energy", "definition": "The energy of the adsorbed complex less that of the reactants apart. It's negative where the gas binds, before it reacts. Only places near the reacting sites were searched.", "eV": {"r²SCAN+rVV10": -2.64, "rev-vdW-DF2": -2.45, "RPBE": -0.09}, "zero_point_term_to_add_eV": {"r²SCAN+rVV10": -0.07}}, {"quantity": "reaction energy", "definition": "The energy of the path's end less that of the reactants apart. It's negative where the step releases energy. The product is the minimum in which this path ends, and may not be the lowest.", "eV": {"r²SCAN+rVV10": -2.75, "rev-vdW-DF2": -2.63, "RPBE": -0.23}, "zero_point_term_to_add_eV": {"r²SCAN+rVV10": -0.11}}, {"quantity": "reaction energy to the lowest product found", "definition": "The same equation's energy, to the lowest product of a separate search over sites and conformers, which a learned potential proposed and DFT relaxed. No path to that product was calculated. This case's series take this value. Its route or site, before it relaxed: with the molecule's W brought to a Co atom bonded to nine Co, and its C to a Co atom bonded to nine Co. In it W65 is bonded to C76, C74, C72, C70, C68, Co52, Co53 and Co49; C66 is bonded to O67 and Co59.", "eV": {"r²SCAN+rVV10": -3.01, "rev-vdW-DF2": -2.78, "RPBE": -0.53}}], "notes": ["In the potential, 2 of the 9 paths that were found reached the product with no saddle.", "No rate is given, since the barrier or the vibrations that were calculated don't support one."], "states": {"about": "All of these are r²SCAN+rVV10's, unless a key names another method. An atom's number is its place in the cell, and a bonded neighbour is any atom within about 1.3 times the sum of the covalent radii, which at a saddle can be a mere contact. Energies count from the surface before the step, with any arriving gas far away. An imaginary wavenumber is from DFT's curvature along a direction that the optimiser's model gave, so its size is a lower limit. Stiff vibrations are the harmonic ones above 1300 cm⁻¹, of the atoms around the reacting bonds alone. Atoms' moments are Hirshfeld's. Where a molecule has no bound empty level, its LUMO is a state of its box. A d band's centre is taken from 10 eV below the Fermi level to 5 eV above. The dipole is the whole cell's, and is positive where its positive end is on top.", "in_order": [{"state": "the surface before the step", "is": "a minimum", "bonded_neighbours_Å": {"Co52": "9 Co at 2.39 to 2.46", "Co64": "9 Co at 2.39 to 2.46"}, "bader_charges_e": {"Co52": -0.02, "Co64": -0.02}, "moments_muB": {"cell": 114.57, "Co52": 1.8, "Co64": 1.8}, "work_function_eV": 5.11, "d_band_centres_from_the_fermi_level_eV": {"Co52": -1.72, "Co64": -1.72}, "cell's_moment_by_method_muB": {"r²SCAN+rVV10": 114.6, "rev-vdW-DF2": 106.6, "RPBE": 107.5}, "dipole_e_Å": 0.02}, {"state": "the arriving gas", "is": "a molecule of WC₆O₆", "lengths_Å": {"W65–C66": 2.05}, "stiff_vibrations_per_cm": [2039, 2039, 2040, 2065, 2066, 2168], "bonded_neighbours_Å": {"W65": "C76 2.05, C68 2.05, C72 2.05, C70 2.05, C74 2.05, C66 2.05", "C66": "O67 1.14, W65 2.05"}, "bader_charges_e": {"W65": 1.63, "C66": 0.9}, "homo_lumo_gap_eV": {"r²SCAN+rVV10": 3.86}}, {"state": "the adsorbed complex", "is": "a minimum off the path, the lowest that was found with the gas whole, which may lie at another site", "energy_eV": -2.64, "lengths_Å": {"W65–C66": 2.25, "C70–Co54": 1.83, "C68–Co49": 1.83}, "stiff_vibrations_per_cm": [1631, 1635, 1637, 2032, 2032, 2096], "bonded_neighbours_Å": {"Co49": "C68 1.83, 9 Co at 2.44 to 2.51, W65 2.72", "Co54": "C70 1.83, 9 Co at 2.44 to 2.51, W65 2.72", "W65": "C72 2.01, C74 2.01, C76 2.01, C66 2.25, C68 2.26, C70 2.26, Co49 2.72, Co54 2.72, Co53 2.72", "C66": "O67 1.20, Co53 1.83, Co56 2.33, W65 2.25", "C68": "O69 1.20, Co49 1.83, Co61 2.33, W65 2.26", "C70": "O71 1.20, Co54 1.83, Co59 2.33, W65 2.26"}, "bader_charges_e": {"Co49": -0.01, "Co54": -0.01, "W65": 1.5, "C66": 0.54, "C68": 0.54, "C70": 0.54, "sum over the atoms from the gas": -1.2}, "moments_muB": {"cell": 113.71, "Co49": 1.27, "Co54": 1.27, "W65": -0.04, "C66": -0.06, "C68": -0.06, "C70": -0.06}, "work_function_eV": 5.37, "dipole_e_Å": -0.1, "other_bonds_since_the_reactants": "Co49–W65, Co49–C68, Co53–W65, Co53–C66, Co54–W65, Co54–C70, Co56–C66, Co56–O67 and 4 more formed"}, {"state": "the path's start", "is": "a minimum", "energy_eV": -2.41, "lengths_Å": {"W65–C66": 2.25, "W65–Co52": 3.06, "C66–Co64": 3.18}, "other_bonds_since_the_reactants": "Co50–C70, Co50–O71, Co51–W65, Co51–C66, Co51–C70, Co52–C66, Co55–W65, Co55–C70 and 6 more formed"}, {"state": "the saddle", "is": "a saddle", "energy_eV": -2.34, "lengths_Å": {"W65–C66": 2.4, "W65–Co52": 2.92, "C66–Co64": 2.69}, "imaginary_wavenumber_per_cm": 93, "stiff_vibrations_per_cm": [1507, 1609, 1656, 2028, 2048, 2103], "bonded_neighbours_Å": {"Co52": "C66 1.82, 9 Co at 2.46 to 2.53, W65 2.92", "Co64": "9 Co at 2.38 to 2.49", "W65": "C76 2.00, C72 2.02, C74 2.03, C68 2.16, C70 2.24, C66 2.40, Co56 2.61, Co51 2.68, Co52 2.92", "C66": "O67 1.20, Co52 1.82, Co63 2.22, W65 2.40"}, "bader_charges_e": {"Co52": 0.05, "Co64": 0.07, "W65": 1.48, "C66": 0.53, "sum over the atoms from the gas": -1.37}, "moments_muB": {"cell": 113.84, "Co52": 1.29, "Co64": 1.84, "W65": -0.01, "C66": -0.08}, "work_function_eV": 5.28, "dipole_e_Å": -0.06, "other_bonds_since_the_reactants": "Co50–C70, Co50–O71, Co51–W65, Co51–C70, Co52–C66, Co55–C70, Co56–W65, Co56–C68 and 3 more formed"}, {"state": "the path's end", "is": "a minimum", "energy_eV": -2.75, "lengths_Å": {"W65–C66": 3.71, "W65–Co52": 2.93, "C66–Co64": 2.0}, "stiff_vibrations_per_cm": [1513, 1581, 1772, 2033, 2050, 2097], "bonded_neighbours_Å": {"Co52": "C66 1.92, 9 Co at 2.45 to 2.60, W65 2.93", "Co64": "C66 2.00, 9 Co at 2.42 to 2.52", "W65": "C76 2.00, C74 2.04, C72 2.04, C68 2.11, C70 2.13, Co56 2.52, Co51 2.63, Co52 2.93, Co55 2.93", "C66": "O67 1.18, Co52 1.92, Co64 2.00, Co49 2.03"}, "bader_charges_e": {"Co52": 0.1, "Co64": 0.08, "W65": 1.43, "C66": 0.59, "sum over the atoms from the gas": -1.36}, "moments_muB": {"cell": 113.95, "Co52": 1.56, "Co64": 1.59, "W65": 0.03, "C66": -0.08}, "work_function_eV": 5.43, "dipole_e_Å": -0.13, "other_bonds_since_the_reactants": "Co49–C66, Co50–C70, Co50–O71, Co51–W65, Co51–C70, Co52–C66, Co55–W65, Co55–C70 and 4 more formed"}]}, "structures": {"about": "Positions in Å of the reacting groups and the atoms that hold them, with the vacuum along +z. The slab is periodic in its plane, so two bonded atoms may be printed a cell apart. The minima and saddles are r²SCAN+rVV10's.", "the path's start": "Co49 -3.67 9.20 11.96; Co50 0.00 2.79 12.03; Co51 -1.25 4.91 12.16; Co52 -2.42 7.09 12.17; Co55 1.20 5.00 12.17; Co56 0.01 7.18 12.01; Co57 1.26 9.30 12.03; Co63 -3.76 4.94 12.03; Co64 -4.93 7.11 11.95; W65 -0.50 6.18 14.37; C66 -2.55 5.73 13.56; O67 -3.55 5.21 14.08; C68 0.55 7.90 13.68; O69 1.15 8.87 14.10; C70 0.15 4.17 13.56; O71 0.21 3.07 14.10; C72 -1.38 7.62 15.48; O73 -1.88 8.43 16.10; C74 -1.24 4.94 15.80; O75 -1.64 4.27 16.63; C76 1.16 6.10 15.50; O77 2.11 6.05 16.13", "the saddle": "Co49 -3.67 9.22 11.96; Co50 0.01 2.79 12.03; Co51 -1.24 4.93 12.07; Co52 -2.44 7.09 12.17; Co55 1.18 4.99 12.16; Co56 0.01 7.18 12.01; Co57 1.25 9.29 12.05; Co63 -3.73 4.95 12.02; Co64 -4.92 7.11 11.97; W65 -0.71 6.24 14.35; C66 -3.01 6.26 13.67; O67 -3.96 5.83 14.28; C68 0.52 7.89 13.68; O69 1.18 8.80 14.12; C70 -0.19 4.21 13.56; O71 -0.02 3.12 14.10; C72 -1.35 7.72 15.55; O73 -1.72 8.57 16.23; C74 -1.61 5.01 15.69; O75 -2.10 4.34 16.46; C76 0.93 5.95 15.46; O77 1.87 5.79 16.10", "the path's end": "Co49 -3.67 9.23 12.02; Co50 0.00 2.80 12.03; Co51 -1.26 4.95 12.02; Co52 -2.44 7.08 12.25; Co55 1.20 4.97 12.17; Co56 0.01 7.18 11.99; Co57 1.27 9.29 12.06; Co63 -3.69 4.98 11.97; Co64 -4.95 7.07 12.02; W65 -0.51 6.15 14.24; C66 -3.76 7.79 13.46; O67 -4.05 7.91 14.59; C68 0.81 7.70 13.71; O69 1.46 8.67 14.07; C70 0.02 4.18 13.64; O71 0.09 3.04 14.08; C72 -1.18 7.69 15.41; O73 -1.50 8.55 16.09; C74 -2.11 5.17 15.06; O75 -3.01 4.65 15.53; C76 0.75 5.69 15.72; O77 1.50 5.41 16.54"}, "notes_on_the_results": {"doubts": ["One of the potential's lowest adsorbed complexes reacted as DFT relaxed it, by this step or another, so there may be a way with no barrier, or a deeper well before the saddle."]}, "run_times": ["search for the step's paths with the learned potential PET-MAD and D3(BJ) (77 atoms): 5,863 s on 16 vCPUs (AMD EPYC).", "first guesses at the step's saddles with the learned potential PET-MAD and D3(BJ) (77 atoms): 743 s on 16 vCPUs (AMD EPYC).", "searches for saddles and their ends with a learned potential, and not DFT, 3 runs (77 atoms): 24 to 530 s each on one shared H100.", "turning groups about their bonds, with no energies: 3 s on 4 vCPUs (Intel Xeon).", "relaxations with a learned potential, and not DFT, 2 runs (77 atoms): 22 to 74 s each on one shared H100.", "checks of the proposed structures with the learned potential PET-MAD and D3(BJ), 2 runs (77 atoms): 18 to 257 s each on 8 vCPUs (AMD EPYC).", "r²SCAN+rVV10 relaxation in our DFT code, with the learned potential PET-OMat choosing the steps (64 atoms): 649 s on 16 vCPUs (AMD EPYC).", "r²SCAN+rVV10 single point in our DFT code, with a search for lower electronic states, 12 runs (64 to 77 atoms): 387 to 1,428 s each on 16 vCPUs (AMD EPYC, Intel Xeon, Intel Xeon 6975P-C).", "r²SCAN+rVV10 relaxation of a molecule in our DFT code, with the learned potential PET-MAD choosing the steps, 2 runs (13 atoms): 105 to 215 s each on 8 vCPUs (AMD EPYC).", "r²SCAN+rVV10 single point of a molecule in our DFT code, with a search for lower electronic states (13 atoms): 50 s on 8 vCPUs (AMD EPYC).", "r²SCAN+rVV10 search for saddles and their ends in our DFT code, with the learned potential PET-MAD choosing the steps, 2 runs (77 atoms): 9,398 to 54,746 s each on 16 vCPUs (Intel Xeon).", "r²SCAN+rVV10 relaxation in our DFT code, with the learned potential PET-MAD choosing the steps, 8 runs (77 atoms): 844 to 7,378 s each on 16 vCPUs (AMD EPYC, Intel Xeon).", "search for the lowest product with the learned potential PET-MAD and D3(BJ) (77 atoms): 222 s on 16 vCPUs (Intel Xeon).", "rev-vdW-DF2 single point in our DFT code, with a search for lower electronic states, 2 runs (64 to 77 atoms): 354 to 361 s each on 16 vCPUs (Intel Xeon).", "RPBE single point in our DFT code, with a search for lower electronic states, 2 runs (64 to 77 atoms): 166 to 408 s each on 16 vCPUs (AMD EPYC, Intel Xeon).", "rev-vdW-DF2 single point of a molecule in our DFT code, with a search for lower electronic states (13 atoms): 41 s on 8 vCPUs (AMD EPYC).", "RPBE single point of a molecule in our DFT code, with a search for lower electronic states (13 atoms): 24 s on 8 vCPUs (AMD EPYC).", "rev-vdW-DF2 single points on 3 structures in our DFT code, with a search for lower electronic states (77 atoms): 1,623 s on 16 vCPUs (Intel Xeon).", "RPBE single points on 3 structures in our DFT code, with a search for lower electronic states (77 atoms): 934 s on 16 vCPUs (Intel Xeon).", "r²SCAN+rVV10 force constants by finite differences in our DFT code, 4 runs (64 to 77 atoms): 1,031 to 11,660 s each on 16 vCPUs (AMD EPYC, Intel Xeon).", "r²SCAN+rVV10 force constants by finite differences in our DFT code (13 atoms): 570 s on 8 vCPUs (AMD EPYC)."]}